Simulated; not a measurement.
{"formula": "CaScPt2Ga4", "space_group": "Amm2", "property": "relaxed structure and formation energy", "method": {"name": "r²SCAN", "program": "dft", "known_error": "On alloys and other crystals with few anions or none in our tests, it missed measured formation enthalpies by 0.05 eV per atom and volumes by 1.5% on average. Its competing phases and elements may have used any of our builds. Put on one zero, their energies agreed within 0.13 meV per atom in nine of ten, but about one magnetic run in fifty ended in another state."}, "notes": ["A learned potential took the relaxation's first steps, and DFT finished it. No distortion of lower symmetry was looked for, except any that an order of spins or orbitals brings, so the crystal may be unstable against one.", "The values with spin–orbit coupling rest on a further run, with no atom moved. All the others leave it out.", "The hull is built from a list of measured and predicted phases of these elements, in the same method. Most of those were relaxed by a learned potential and then loosely by DFT, which in a few left the potential's cell as it was.", "In our tests the cohesive energies of 22 transition metals missed by 0.4 eV per atom on average, and a compound carries its elements' errors in proportion.", "The states at the Fermi level are averaged over about 0.1 eV.", "A label such as Pt1 counts that element's sites, in the structure's order.", "The formation energy is relative to fcc Ca, hcp Sc (ferromagnetic in r²SCAN, unlike the real metal; the moments lower that metal by about 40 meV per Sc atom), fcc Pt and α-Ga.", "Our list of phases has no other structure of this formula, so none was compared."], "structure": {"cell": {"a": 6.671, "b": 4.281, "c": 9.938}, "sites": [["Ca", "2a", 0, 0, 0], ["Sc", "2b", 0.5, 0, 0.1657], ["Pt", "2a", 0, 0, 0.2863], ["Pt", "2b", 0.5, 0, 0.8783], ["Ga", "4c", 0.2027, 0, 0.7123], ["Ga", "4c", 0.3061, 0, 0.4481]], "relaxed_in": "r²SCAN", "before_relaxation": {"source": "a calculated one from the Open Quantum Materials Database", "space_group": "Amm2", "cell": {"a": 6.791, "b": 4.287, "c": 10.015}, "sites": [["Ca", "2a", 0, 0, 0], ["Sc", "2b", 0.5, 0, 0.1584], ["Pt", "2a", 0, 0, 0.2856], ["Pt", "2b", 0.5, 0, 0.8741], ["Ga", "4c", 0.204, 0, 0.7112], ["Ga", "4c", 0.3051, 0, 0.4449]]}}, "values": {"formation_energy_eV_per_atom": -0.882, "energy_above_hull_meV_per_atom": 21, "cohesive_energy_eV_per_atom": 4.49, "band_gap_eV": 0.0, "states_at_fermi_level_per_eV_per_atom": 0.42, "unenhanced_sommerfeld_coefficient_mJ_per_K2_per_mol_of_atoms": 1.0, "density_g_per_cm3": 8.82, "volume_Å3_per_atom": 17.74, "magnetic_order": "none", "formation_energy_with_spin_orbit_eV_per_atom": -0.874, "band_gap_with_spin_orbit_eV": 0.0, "states_at_fermi_level_with_spin_orbit_per_eV_per_atom": 0.42, "dimensions_of_bonding": 3, "is_polar": true, "nearest_neighbours_Å": {"Pt–Ga": 2.58, "Ga–Ga": 2.59, "Ca–Pt": 2.85, "Sc–Pt": 2.86}, "neighbours": {"Ca": "3 Pt (1 at 2.85 and 2 at 3.02 Å) and 10 Ga (4 at 3.00, 2 at 3.16 and 4 at 3.30 Å)", "Sc": "3 Pt (1 at 2.86 and 2 at 3.01 Å) and 10 Ga (4 at 2.95, 2 at 3.09 and 4 at 3.31 Å)", "Pt1": "6 Ga (2 at 2.60 and 4 at 2.64 Å) and 3 Ca (1 at 2.85 and 2 at 3.02 Å)", "Pt2": "6 Ga (2 at 2.58 and 4 at 2.60 Å) and 3 Sc (1 at 2.86 and 2 at 3.01 Å)", "Ga1": "3 Pt (1 at 2.58 and 2 at 2.64 Å), 2 Ga at 2.70 and 2.71 Å, 2 Sc at 2.95 Å and 3 Ca (1 at 3.16 and 2 at 3.30 Å) [2 more Ga at 3.25 Å]", "Ga2": "2 Ga at 2.59 and 2.71 Å, 3 Pt at 2.60 Å, 2 Ca at 3.00 Å and 3 Sc (1 at 3.09 and 2 at 3.31 Å) [2 more Ga at 3.25 Å]"}, "shortest_distances_of_other_pairs_Å": {"Ca–Sc": 3.72}, "lowest_mixture_of_other_formulas": [{"formula": "CaPtGa2", "space_group": "Cmcm", "share_of_atoms": 0.5, "formation_energy_eV_per_atom": -0.853, "structure_is_by_analogy": true}, {"formula": "ScPtGa2", "space_group": "Cmcm", "share_of_atoms": 0.5, "formation_energy_eV_per_atom": -0.954, "structure_is_by_analogy": true}], "energy_above_that_mixture_meV_per_atom": 21}, "notes_on_the_results": {"notes": ["No lower state came from starting with parallel or opposed spins."]}, "run_times": {"relaxation_and_ground_state": ["The learned potential PET-MAD, first guess at the structure, which DFT may not use (8 atoms): 13 s on 4 vCPUs (AMD EPYC).", "r²SCAN single point, 8 runs (8 atoms): from 11 s (240 k-points, light settings) to 28 s (600 k-points) on 4 vCPUs (AMD EPYC), summing to 2.5 min.", "r²SCAN single point, 4 runs (16 atoms, spin-polarised, light settings): from 14 s (120 k-points) to 27 s (160 k-points) on 16 vCPUs (AMD EPYC), summing to 86 s.", "r²SCAN relaxation, 2 runs (8 atoms): 10 s (300 k-points, 6 steps) and 19 s (600 k-points, 4 steps) on 16 vCPUs (AMD EPYC).", "r²SCAN single point with band energies (8 atoms, 288 k-points, bands at 262 k-points): 15 s on 16 vCPUs (AMD EPYC).", "r²SCAN single point with density of states (8 atoms, 144 k-points, 1,152-point k-mesh for the density of states): 36 s on 4 vCPUs (AMD EPYC).", "r²SCAN+SOC single point with density of states (8 atoms, 144 k-points, 1,152-point k-mesh for the density of states): 20 s on 16 vCPUs (AMD EPYC).", "Together these used 53 vCPU-minutes."]}}